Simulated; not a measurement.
{"formula": "H2SO4", "space_group": "C2/c", "property": "Bader charges", "method": {"name": "r²SCAN+rVV10, with Bader's analysis of the density", "program": "our DFT code", "known_error": "In our tests on over 100 crystals, our DFT code's and VASP's mean charges of an element differed by 0.01 e in the median, and by about 0.3 e at most, in perchlorates, where our DFT code's match a calculation with all the electrons."}, "notes": ["Sites are numbered by element in the order of the structure's list, and are given only where an element's atoms differ by 0.05 e or more.", "A Bader charge is not an oxidation state: in a salt it's usually smaller, and in an alloy it also counts how the atoms share the space.", "Our own script averages the atoms' charges, and gives any maximum of the density on a bond between two like atoms of a non-metal or metalloid to those atoms.", "The remaining notes are on the crystal's structure and ground state.", "In a crystal of molecules, the gap in r²SCAN+rVV10 was typically 35 to 45% narrower than by G₀W₀ in our tests."], "values": {"mean_charges_e": {"H": 0.68, "S": 4.07, "O": -1.36}, "charges_of_unlike_sites_e": {"O1": -1.32, "O2": -1.4}, "mean_basin_volumes_Å3": {"H": 1.4, "S": 3.5, "O": 16.5}}, "structure": {"cell": {"a": 8.151, "b": 4.539, "c": 8.456, "beta": 111.91}, "sites": [["H", "8f", 0.1262, 0.1499, 0.132], ["S", "4e", 0, 0.4355, 0.25], ["O", "8f", 0.0049, 0.2284, 0.1066], ["O", "8f", 0.1611, 0.401, 0.8209]], "relaxed_in": "r²SCAN+rVV10", "starting_structure": "a measured one from the Crystallography Open Database"}, "ground_state": {"method": "r²SCAN+rVV10", "program": "our DFT code", "energy_above_hull_meV_per_atom": 0, "magnetic_order": "none"}, "notes_on_the_results": {"notes": ["The remaining notes are on the crystal's structure and ground state.", "Its volume ends 5% smaller than in the measured structure from which it began. The calculation leaves out thermal and zero-point expansion."]}, "run_times": {"this_property": ["Our DFT code, r²SCAN+rVV10 single point with Bader charges (14 atoms, 256 k-points): 9 s on 16 vCPUs (AMD EPYC)."]}}